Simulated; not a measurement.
{"formula": "Mg2RuH6", "space_group": "Fm-3m", "property": "spin–orbit splittings at the band edges", "method": {"name": "r²SCAN with spin–orbit coupling", "program": "dft", "known_error": "In our tests on 11 semiconductors with no atom heavier than tellurium, r²SCAN's split-off energies were typically 5% under the measured ones (in Carrier and Wei, arXiv:cond-mat/0403409), while its gaps are usually too narrow, and its spin splittings have had only one test against measurement (Sakano et al., arXiv:1205.3005)."}, "notes": ["The bands, and so the gap, were made self-consistent with spin–orbit coupling, with no atom moved.", "The crystal has an inversion, which with time reversal keeps every level twofold, so no band's spins are split.", "The remaining notes are on the crystal's structure and ground state.", "The gap in r²SCAN is typically 20 to 30% too narrow, by our tests."], "structure": {"cell": {"a": 6.605}, "sites": [["Mg", "8c", 0.25, 0.25, 0.25], ["Ru", "4a", 0, 0, 0], ["H", "24e", 0.2526, 0, 0]], "relaxed_in": "r²SCAN", "starting_structure": "a calculated one from the Materials Project"}, "values": {"r²SCAN_gap_without_the_coupling_eV": 3.51, "r²SCAN_gap_with_the_coupling_eV": 3.45, "valence_top_at": "X", "conduction_bottom_at": "X", "valence_spin_splitting_meV": 0, "valence_spin_splitting_coefficient_α_eV_Å": 0, "conduction_spin_splitting_meV": 0, "conduction_spin_splitting_coefficient_α_eV_Å": 0}, "ground_state": {"method": "r²SCAN", "program": "dft", "energy_above_hull_meV_per_atom": 0, "magnetic_order": "none"}, "notes_on_the_results": {"notes": ["Without the coupling, neither edge is a threefold level that lies clear of the other bands, so no split-off energy is given."]}, "run_times": {"this_property": ["r²SCAN+SOC single point with band energies (9 atoms, 5×5×5 k-mesh, with a search for the band edges over many further k-points): 5 s on 16 vCPUs (AMD EPYC)."]}}